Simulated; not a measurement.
{"formula": "Nd3BeCrS7", "space_group": "P6_3", "property": "magnetic ground state among collinear orders", "method": {"name": "r²SCAN", "program": "our DFT code", "known_error": "On insulators without a U in our tests, it told rightly whether a magnet has a net moment or is an antiferromagnet in 124 of 135, missed measured ordered moments by 0.4 μB on average, and gave an order to 9 of 22 that really have none. Its competing phases and elements may have used one too. Put on one zero, their energies agreed within 0.13 meV per atom in nine of ten, but about one magnetic run in fifty ended in another state."}, "notes": ["The moments are spins alone, and a site's is that within a sphere whose radius is about 0.4 of its atom's shortest bond.", "Nd is calculated as trivalent, with its 4f electrons held in the core, so their moment and levels are left out. Its PAW file is pslibrary's, regenerated with an added f projector that was set by agreement with VASP."], "caution": "Some of these results are doubtful; see the notes after them.", "values": {"magnetic_order_without_4f_moments": "antiferromagnetic", "kind_of_order_is_decided_in_this_method": true, "net_moment_without_4f_moments_μB_per_formula_unit": 0.0, "site_moments_without_4f_moments_μB": {"Cr": [2.66, -2.66]}, "list_of_orders": [{"order": "the ground state's order (spins opposed in all of the Cr–Cr pairs at 3.05 Å and none at 9.88 Å)", "energy_meV_per_magnetic_atom": -54}, {"order": "spins opposed in all of the Cr–Cr pairs at 3.05 Å and 2/3 at 9.88 Å", "energy_meV_per_magnetic_atom": -54}, {"order": "spins opposed in half of the Cr–Cr pairs at 3.05 Å and 2/3 at 9.88 Å", "energy_meV_per_magnetic_atom": -29}, {"order": "spins opposed in half of the Cr–Cr pairs at 3.05 Å and none at 9.88 Å", "energy_meV_per_magnetic_atom": -29}, {"order": "parallel spins", "energy_meV_per_magnetic_atom": 0}]}, "structure": {"cell": {"a": 9.897, "c": 6.065}, "sites": [["Nd", "6c", 0.1518, 0.3926, 0], ["Be", "2b", "1/3", "2/3", 0.4134], ["Cr", "2a", 0, 0, 0.3169], ["S", "2b", "1/3", "2/3", 0.76], ["S", "6c", 0.0873, 0.22, 0.5725], ["S", "6c", 0.1056, 0.5823, 0.2858]], "relaxed_in": "r²SCAN", "starting_structure": "a calculated one from the Materials Project"}, "ground_state": {"method": "r²SCAN", "program": "our DFT code", "energy_above_hull_meV_per_atom": 32}, "notes_on_the_results": {"notes": ["By their coarse meshes of k-points, the list's energies can be several meV off.", "Spins are opposed in all of the Cr–Cr pairs at 3.03 Å. The spins form alternating (001) layers, 3.0 Å apart.", "This is the lowest state found from seven collinear starts. The list's distances and energies, per Cr, are from rougher runs with fewer k-points, on the structure relaxed from parallel spins. With the two compared states relaxed and with the full k-points, this state lies 56 meV per Cr below parallel spins. The list leaves out further states, from +0.2 up.", "Without a U, the gap in r²SCAN of a compound with moments on an open d shell can be several times too narrow."]}}